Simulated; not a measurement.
{"formula": "BaSnS2", "space_group": "P2_1/c", "property": "point defect", "of": {"defect": "Ba vacancy"}, "method": {"name": "r²SCAN+rVV10 supercell at one k-point, searched from several starting structures in PBEsol, corrected for its size, and set against HSE06's band edges", "program": "VASP 6.6.1, with our DFT code for the band edges and the permittivity, and pydefect 0.10.1 for the correction"}, "notes": ["Charges from +4 to −2 were calculated, in a supercell of 64 atoms whose images lie 12.5 Å apart. There, at one mean-value k-point, away from Γ, VASP relaxed 52 defect structures with PBEsol, and then, with r²SCAN+rVV10, the best at each charge that the defect held. A relaxation stops, often at its first step in the second functional, once it is predicted to gain under 4 meV more in the first or 8 meV in the second, and that gain is counted. One that runs out of steps may have up to 50 meV left. The size correction (after Kumagai and Oba) uses a static permittivity of 13.7 to 16.8 by axis.", "Only the nearest neighbours are listed, so longer bonds may be left out.", "The remaining notes are on the crystal's structure and ground state.", "The gap in r²SCAN+rVV10 is typically 20 to 30% too narrow, by our tests."], "caution": "Some of these results are doubtful; see the notes after them.", "structure": {"cell": {"a": 6.102, "b": 12.155, "c": 6.262, "beta": 97.26}, "sites": [["Ba", "4e", 0.063, 0.1188, 0.2594], ["Sn", "4e", 0.4527, 0.6317, 0.6979], ["S", "4e", 0.1311, 0.125, 0.7669], ["S", "4e", 0.4221, 0.6605, 0.1061]], "relaxed_in": "r²SCAN+rVV10", "starting_structure": "a measured one from the Crystallography Open Database"}, "values": {"stable_charges": null, "transition_levels": null, "formation_energy_with_fermi_level_at_valence_band_top_eV": null, "formation_energy_with_fermi_level_in_mid_gap_eV": null}, "ground_state": {"method": "r²SCAN+rVV10", "program": "our DFT code", "energy_above_hull_meV_per_atom": 0, "magnetic_order": "none"}, "notes_on_the_results": {"notes": ["The band edges are HSE06's, by our DFT code, 2.4 eV apart. Aligned by the mean electrostatic potential, HSE06's valence-band top lies 0.21 eV below r²SCAN+rVV10's, and its conduction-band bottom 0.18 eV above r²SCAN+rVV10's, whose gap is 2.00 eV with the supercell's settings. These values leave out spin–orbit coupling, which narrows the ground state's gap by 0.02 eV. Unless it is said below, a deep level stays put while those edges move, so its depth changes by that edge's shift.", "The defect's levels aren't settled, since at a charge of +4 the whole cell rearranged. Started from the same rearrangement, the perfect supercell gains nothing that matters in PBEsol, so the rearrangement is the defect's own, and reaches too far for this cell.", "The study goes on without counting those runs of the defect, so none of the numbers below is settled. As the Fermi level rises through the gap, the defect's charge goes from 0 to −2. (0/−2) lies 0.68 eV above the valence-band top and 1.70 eV below the conduction-band bottom. It takes more than one electron at once, but there the charge −1 lies 0.00 eV higher with its hole self-trapped (and its self-interaction taken out), so near that a negative U isn't shown.", "At a charge of −2, its 6 nearest S (at first 3.14 to 3.22 Å away) move about 0.05 Å outwards. At a charge of 0, one Sn atom nearby moves 2.1 Å towards the site, and then has 4 S at 2.34 to 2.52 Å.", "Formation energy, not settled: 0.96 eV with the Fermi level in mid-gap (1.98 eV at the valence-band top and −1.42 eV at the conduction-band bottom), under the conditions of growth that favour the defect most, with a chemical potential, counted from the element at 0 K, of −4.22 eV for Ba, in equilibrium with solid BaSn₂S₃ from the Materials Project and solid Ba₂SnS₄ from the Materials Project. Under the conditions that favour it least, it costs 0.54 eV more. Where the energy is below zero, the defect would form until it had moved the Fermi level.", "At a charge of −1 the defect can capture an electron from the conduction-band bottom, which frees 1.70 eV. Its luminescence isn't settled, since its levels aren't, so these numbers are only for information. The atoms then move, by 6.3 amu^½ Å in mass-weighted distance, and give 0.58 eV to phonons, so the emission peaks at 1.12 eV. Of that relaxation, 0.10 eV is the correction for the cell's size, mostly for the ions' polarisation beyond it. The motion and its forces are only those within the cell. By the forces that set off that motion, the phonons' mean energy is 26 meV, and so the Huang–Rhys factor is 23. That makes the band 0.29 eV wide at half its height in the cold, and 0.43 eV at 300 K. The two states' parabolas cross 0.54 eV up, which is the classical barrier to capture without light. Any error in HSE06's gap passes into these energies. This capture is at the level (−1/−2), 0.68 eV above the valence-band top and 1.70 eV below the conduction-band bottom. That isn't among the levels above, since the state at a charge of −1 misses being stable by 0.00 eV where it comes nearest. In that state the hole traps itself. 38% of its orbital is on one Sn, with 39% in all on three S nearby. The Sn's 3 bonds to S, of 2.48 to 2.61 Å, shorten by between 0.08 and 0.13 Å. The Sn moves 0.35 Å relative to those neighbours.", "At a charge of +4, +3, +2 and 0 at least one starting structure didn't settle, or rearranged the whole cell, and is left out. At a charge of 0 or above, the vacancy's holes can bond the anions around it in many ways. So further starting structures brought those anions together, or moved one towards the empty site. The most promising new structures, if any, were also relaxed in r²SCAN+rVV10, and count where it finds them clearly lower. A still lower one isn't ruled out.", "These further numbers aren't settled. Another state at a charge of +4 isn't counted, since the whole cell rearranged. If it is counted, then by r²SCAN+rVV10's own states, at +4, +3, +2, +1, 0, −1 and −2, without the trapped one, the uncounted state at a charge of +4 misses being stable by 0.28 eV."], "on_the_method": {"known_error": "This sort of defect wasn't checked systematically, but donors' levels deeper than 0.1 eV were 0.4 eV from measured ones on average, and anion vacancies' 0.6 eV; formation energies were 0.5 eV off for Schottky and Frenkel pairs, nearly all in halides, and a like calculation of neutral oxygen vacancies was 0.8 eV off."}}, "run_times": {"this_property": ["Our DFT code, r²SCAN single point (16 atoms, 20 k-points): 9 s on 4 vCPUs (AMD EPYC).", "Our DFT code, r²SCAN single point (16 atoms, 84 k-points): 9 s on 16 vCPUs (AMD EPYC).", "Our DFT code, r²SCAN single point with band energies, 3 runs (16 atoms, 20 k-points): from 9 s (bands at 33 k-points) to 11 s (bands at 64 k-points) on 16 vCPUs (AMD EPYC), summing to 30 s.", "Our DFT code, r²SCAN single point with band energies (16 atoms, 20 k-points, bands at 11 k-points): 15 s on 4 vCPUs (AMD EPYC).", "Our DFT code, HSE06 single point with band energies (16 atoms, 20 k-points, bands at 4 k-points): 4.0 min on 16 vCPUs (AMD EPYC).", "Our DFT code, r²SCAN single point with band energies (16 atoms, 48 k-points, bands at 4 k-points): 17 s on 4 vCPUs (AMD EPYC).", "Our DFT code, r²SCAN DFPT Γ-point phonons, permittivity and Born charges with their ground state (16 atoms, 40 k-points, further k-points of its own for the field's response): 97 s on 16 vCPUs (AMD EPYC).", "Our DFT code, r²SCAN DFPT Γ-point phonons with their ground state (16 atoms, 144 k-points): 1.7 min on 16 vCPUs (AMD EPYC).", "pydefect, finite-size charge corrections, 58 runs: 2 to 4 s each on 4 vCPUs (AMD EPYC), summing to 2.7 min.", "Its runs, timed or not, include those on the perfect crystal, and any on an element, but not those behind its hull of competing phases."]}}